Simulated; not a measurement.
{"formula": "MgS", "space_group": "R3m", "property": "Raman spectrum", "method": {"name": "harmonic modes at Γ, from force constants, Born charges and Raman tensors by perturbation theory in r²SCAN, with Placzek's formula for a powder's areas at 532 nm and 300 K, off resonance", "program": "The DFT code, with our own scripts for the modes, their symmetries and their areas", "known_error": "In our tests on 40 insulators, half of 110 measured Raman lines were met within 1.4%, and nine in ten within 7%; the line of largest area was the one that is measured strongest in 8 of 10 crystals (whose spectra we took from memory), and no efficiency was set against a measured one."}, "notes": ["Strongest means of largest area. Widths aren't calculated, and a narrow line may stand taller.", "Only a few kinds of bond are examined in naming a mode's motion, so it may also stretch others.", "Stability away from Γ wasn't calculated.", "The remaining notes are on the crystal's structure and ground state.", "The gap in r²SCAN is typically 20 to 30% too narrow, by our tests."], "structure": {"cell": {"a": 4.022, "c": 48.572}, "sites": [["Mg", "3a", 0, 0, 0], ["Mg", "3a", 0, 0, 0.1332], ["Mg", "3a", 0, 0, 0.2663], ["Mg", "3a", 0, 0, 0.3999], ["Mg", "3a", 0, 0, 0.5331], ["S", "3a", 0, 0, 0.0505], ["S", "3a", 0, 0, 0.1837], ["S", "3a", 0, 0, 0.317], ["S", "3a", 0, 0, 0.4505], ["S", "3a", 0, 0, 0.5836]], "relaxed_in": "r²SCAN", "starting_structure": "a calculated one from the Alexandria database"}, "values": {"lines_allowed_by_symmetry": 18, "strongest_line_cm-1": 325, "strongest_line_percent_of_area": 42, "strongest_line_efficiency_1e-9_per_cm_per_sr": 13, "total_efficiency_1e-9_per_cm_per_sr": 32, "lines": [{"frequency_cm-1": 57, "symmetry": "E", "area_percent_of_strongest": 3, "kinetic_energy_and_motion": "S 56%, Mg 44%"}, {"frequency_cm-1": 58, "symmetry": "E", "area_percent_of_strongest": "<1", "kinetic_energy_and_motion": "S 57%, Mg 43%"}, {"frequency_cm-1": 87, "symmetry": "E", "area_percent_of_strongest": 4, "kinetic_energy_and_motion": "S 56%, Mg 44%"}, {"frequency_cm-1": 89, "symmetry": "E", "area_percent_of_strongest": 2, "kinetic_energy_and_motion": "S 56%, Mg 44%"}, {"frequency_cm-1": 136, "symmetry": "A1", "area_percent_of_strongest": "<1", "kinetic_energy_and_motion": "S 57%, Mg 43%"}, {"frequency_cm-1": 137, "symmetry": "A1", "area_percent_of_strongest": 2, "kinetic_energy_and_motion": "S 57%, Mg 43%"}, {"frequency_cm-1": 248, "symmetry": "A1", "area_percent_of_strongest": "<1", "kinetic_energy_and_motion": "S 63%, Mg 37%"}, {"frequency_cm-1": 250, "symmetry": "A1", "area_percent_of_strongest": 2, "kinetic_energy_and_motion": "S 63%, Mg 37%"}, {"frequency_cm-1": 325, "symmetry": "A1", "area_percent_of_strongest": 100, "kinetic_energy_and_motion": "Mg 57%, S 43%; stretches Mg–S"}, {"frequency_cm-1": 333, "symmetry": "E", "area_percent_of_strongest": 33, "kinetic_energy_and_motion": "Mg 56%, S 44%; stretches Mg–S"}, {"frequency_cm-1": 335, "symmetry": "E", "area_percent_of_strongest": 35, "kinetic_energy_and_motion": "Mg 56%, S 44%; stretches Mg–S"}, {"frequency_cm-1": 336, "symmetry": "E", "area_percent_of_strongest": 5, "kinetic_energy_and_motion": "Mg 56%, S 44%; stretches Mg–S"}, {"frequency_cm-1": 338, "symmetry": "E", "area_percent_of_strongest": 4, "kinetic_energy_and_motion": "Mg 57%, S 43%; stretches Mg–S"}, {"frequency_cm-1": 339, "symmetry": "E", "area_percent_of_strongest": 46, "kinetic_energy_and_motion": "Mg 57%, S 43%; stretches Mg–S"}, {"frequency_cm-1": 354, "symmetry": "A1", "area_percent_of_strongest": "<1", "kinetic_energy_and_motion": "Mg 63%, S 37%; stretches Mg–S"}, {"frequency_cm-1": 356, "symmetry": "A1", "area_percent_of_strongest": "<1", "kinetic_energy_and_motion": "Mg 63%, S 37%; stretches Mg–S"}, {"frequency_cm-1": 407, "symmetry": "A1", "area_percent_of_strongest": "<1", "kinetic_energy_and_motion": "Mg 57%, S 43%; stretches Mg–S"}, {"frequency_cm-1": 409, "symmetry": "A1", "area_percent_of_strongest": "<1", "kinetic_energy_and_motion": "Mg 58%, S 42%; stretches Mg–S"}], "optical_modes_by_where_symmetry_allows_them": {"Raman and infrared": "9A1 + 9E"}, "mean_electronic_permittivity": 3.76}, "measured": ["Measured on MgS (rock-salt, Fm-3m): electronic permittivity 5.11.", "Measured on MgS (rock salt, Fm-3m): electronic permittivity 5.1."], "ground_state": {"method": "r²SCAN", "program": "dft", "energy_above_hull_meV_per_atom": 24, "magnetic_order": "none"}, "notes_on_the_results": {"notes": ["In the vibration at 325 cm⁻¹, with the largest move of an atom taken as 0.1 Å, the first-order changes of length include −0.05 to +0.17 Å for Mg–S (2.45 to 2.46 Å long).", "For the three strongest lines, the sites with at least 15% of the kinetic energy are: none in the A1 line at 325 cm⁻¹; Mg5 (18%) in the E line at 339 cm⁻¹; Mg5 (22%), Mg2 (20%), S2 (17%) and S4 (17%) in the E line at 335 cm⁻¹. An element's sites are numbered in the structure's order.", "Polar modes are given at their transverse frequencies, with only the Raman area that is scattered within about 15 cm⁻¹ of those. Their longitudinal and oblique waves scatter at other frequencies, up to 435 cm⁻¹, and are left out of the lines, the total and the shares.", "The remaining notes are on the crystal's structure and ground state.", "The crystal lies 24 meV per atom above another structure of this formula, a measured one (COD 9008672) in space group Fm-3m."]}, "run_times": {"this_property": ["r²SCAN DFPT Γ-point phonons, permittivity and Born charges with their ground state (10 atoms, 49 k-points, further k-points of its own for the field's response): 36 s on 16 vCPUs (Intel Xeon).", "r²SCAN DFPT Raman tensors and χ⁽²⁾ with their ground state (10 atoms, 16 k-points, 128-point k-mesh for the density and further k-points of its own for the field's response): 86 s on 16 vCPUs (Intel Xeon).", "Together these used 33 vCPU-minutes."]}}